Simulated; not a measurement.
{"formula": "Ba3P6O6N8", "space_group": "P-3", "property": "shifts of the vibrations at Γ with pressure", "method": {"name": "harmonic modes at Γ, from force constants by perturbation theory in r²SCAN, in cells with 2% less and more volume, with the shape and atoms relaxed", "program": "The DFT code, with our own scripts for the modes and their slopes", "known_error": "In our tests on 14 insulators without moments, half of 62 measured slopes, all under 10 cm⁻¹ per GPa, were met within 0.4, and nine in ten within 1.1."}, "notes": ["A Grüneisen parameter is −d ln ν/d ln V, and a slope is that times the frequency over the bulk modulus, both at zero pressure and 0 K.", "In our tests, two codes' Grüneisen parameters differed by up to 0.15 for lines above 170 cm⁻¹, and mostly by up to 0.4 for those from 90 to 150, and none under 90 was compared. For a line near 90 cm⁻¹ that pressure softens fast, they were −5.9 and −4.4.", "Polar modes are taken at their transverse frequencies.", "The remaining notes are on the crystal's structure and ground state.", "The gap in r²SCAN is typically 20 to 30% too narrow, by our tests."], "structure": {"cell": {"a": 7.419, "c": 6.333}, "sites": [["Ba", "1a", 0, 0, 0], ["Ba", "2d", "1/3", "2/3", 0.1146], ["P", "6g", 0.1763, 0.4002, 0.6027], ["O", "6g", 0.0772, 0.3679, 0.8211], ["N", "2d", "1/3", "2/3", 0.5724], ["N", "6g", 0.0229, 0.3283, 0.4019]], "relaxed_in": "r²SCAN", "starting_structure": "a measured one from the Crystallography Open Database"}, "values": {"highest_mode_slope_cm-1_per_GPa": 2.4, "highest_mode_gruneisen_parameter": 0.18, "least_gruneisen_parameter_of_modes_from_50_cm-1": 0.07, "modes": [{"frequency_cm-1": 62, "symmetry": "Au", "allowed_in": "infrared", "gruneisen_parameter": 2.6, "slope_cm-1_per_GPa": 1.7, "kinetic_energy_and_motion": "Ba 90%"}, {"frequency_cm-1": 96, "symmetry": "Eg", "allowed_in": "Raman", "gruneisen_parameter": 2.7, "slope_cm-1_per_GPa": 2.8, "kinetic_energy_and_motion": "Ba 99%"}, {"frequency_cm-1": 101, "symmetry": "Eu", "allowed_in": "infrared", "gruneisen_parameter": 4.2, "slope_cm-1_per_GPa": 4.5, "kinetic_energy_and_motion": "Ba 56%, P 22%"}, {"frequency_cm-1": 109, "symmetry": "Eu", "allowed_in": "infrared", "gruneisen_parameter": 1.6, "slope_cm-1_per_GPa": 1.8, "kinetic_energy_and_motion": "Ba 89%"}, {"frequency_cm-1": 110, "symmetry": "Ag", "allowed_in": "Raman", "gruneisen_parameter": 1.9, "slope_cm-1_per_GPa": 2.3, "kinetic_energy_and_motion": "Ba 96%"}, {"frequency_cm-1": 160, "symmetry": "Au", "allowed_in": "infrared", "gruneisen_parameter": 2.4, "slope_cm-1_per_GPa": 4.0, "kinetic_energy_and_motion": "Ba 54%, P 18%, N 17%"}, {"frequency_cm-1": 189, "symmetry": "Eg", "allowed_in": "Raman", "gruneisen_parameter": 1.23, "slope_cm-1_per_GPa": 2.5, "kinetic_energy_and_motion": "O 46%, P 29%, N 24%"}, {"frequency_cm-1": 194, "symmetry": "Ag", "allowed_in": "Raman", "gruneisen_parameter": 1.25, "slope_cm-1_per_GPa": 2.6, "kinetic_energy_and_motion": "P 42%, O 41%"}, {"frequency_cm-1": 205, "symmetry": "Au", "allowed_in": "infrared", "gruneisen_parameter": 0.35, "slope_cm-1_per_GPa": 0.8, "kinetic_energy_and_motion": "N 76%"}, {"frequency_cm-1": 228, "symmetry": "Eg", "allowed_in": "Raman", "gruneisen_parameter": 0.79, "slope_cm-1_per_GPa": 2.0, "kinetic_energy_and_motion": "N 46%, P 37%, O 17%"}, {"frequency_cm-1": 233, "symmetry": "Eu", "allowed_in": "infrared", "gruneisen_parameter": 1.48, "slope_cm-1_per_GPa": 3.7, "kinetic_energy_and_motion": "O 54%, N 26%, P 17%"}, {"frequency_cm-1": 250, "symmetry": "Ag", "allowed_in": "Raman", "gruneisen_parameter": 0.8, "slope_cm-1_per_GPa": 2.2, "kinetic_energy_and_motion": "O 50%, N 34%, P 15%"}, {"frequency_cm-1": 255, "symmetry": "Au", "allowed_in": "infrared", "gruneisen_parameter": 1.47, "slope_cm-1_per_GPa": 4.1, "kinetic_energy_and_motion": "O 69%, N 22%"}, {"frequency_cm-1": 289, "symmetry": "Ag", "allowed_in": "Raman", "gruneisen_parameter": 0.83, "slope_cm-1_per_GPa": 2.6, "kinetic_energy_and_motion": "O 43%, N 32%, P 25%"}, {"frequency_cm-1": 323, "symmetry": "Eg", "allowed_in": "Raman", "gruneisen_parameter": 0.79, "slope_cm-1_per_GPa": 2.8, "kinetic_energy_and_motion": "O 66%, N 23%"}, {"frequency_cm-1": 327, "symmetry": "Eu", "allowed_in": "infrared", "gruneisen_parameter": 1.04, "slope_cm-1_per_GPa": 3.7, "kinetic_energy_and_motion": "O 77%, N 18%"}, {"frequency_cm-1": 340, "symmetry": "Au", "allowed_in": "infrared", "gruneisen_parameter": 0.81, "slope_cm-1_per_GPa": 3.0, "kinetic_energy_and_motion": "O 71%, N 21%"}, {"frequency_cm-1": 371, "symmetry": "Eg", "allowed_in": "Raman", "gruneisen_parameter": 0.38, "slope_cm-1_per_GPa": 1.5, "kinetic_energy_and_motion": "O 57%, P 23%, N 20%"}, {"frequency_cm-1": 390, "symmetry": "Ag", "allowed_in": "Raman", "gruneisen_parameter": 0.36, "slope_cm-1_per_GPa": 1.5, "kinetic_energy_and_motion": "N 38%, O 34%, P 28%"}, {"frequency_cm-1": 402, "symmetry": "Eu", "allowed_in": "infrared", "gruneisen_parameter": 0.28, "slope_cm-1_per_GPa": 1.2, "kinetic_energy_and_motion": "N 40%, P 38%, O 22%"}, {"frequency_cm-1": 442, "symmetry": "Eu", "allowed_in": "infrared", "gruneisen_parameter": 0.32, "slope_cm-1_per_GPa": 1.5, "kinetic_energy_and_motion": "O 41%, P 33%, N 26%"}, {"frequency_cm-1": 456, "symmetry": "Ag", "allowed_in": "Raman", "gruneisen_parameter": 0.48, "slope_cm-1_per_GPa": 2.4, "kinetic_energy_and_motion": "N 38%, O 38%, P 23%"}, {"frequency_cm-1": 461, "symmetry": "Eg", "allowed_in": "Raman", "gruneisen_parameter": 0.33, "slope_cm-1_per_GPa": 1.6, "kinetic_energy_and_motion": "P 55%, O 24%, N 21%"}, {"frequency_cm-1": 499, "symmetry": "Au", "allowed_in": "infrared", "gruneisen_parameter": 0.44, "slope_cm-1_per_GPa": 2.4, "kinetic_energy_and_motion": "N 57%, P 23%, O 20%"}, {"frequency_cm-1": 539, "symmetry": "Eg", "allowed_in": "Raman", "gruneisen_parameter": 0.28, "slope_cm-1_per_GPa": 1.6, "kinetic_energy_and_motion": "N 49%, P 30%, O 20%"}, {"frequency_cm-1": 551, "symmetry": "Eu", "allowed_in": "infrared", "gruneisen_parameter": 0.32, "slope_cm-1_per_GPa": 1.9, "kinetic_energy_and_motion": "P 45%, N 44%"}, {"frequency_cm-1": 579, "symmetry": "Au", "allowed_in": "infrared", "gruneisen_parameter": 0.07, "slope_cm-1_per_GPa": 0.4, "kinetic_energy_and_motion": "N 51%, P 31%, O 18%"}, {"frequency_cm-1": 582, "symmetry": "Ag", "allowed_in": "Raman", "gruneisen_parameter": 0.29, "slope_cm-1_per_GPa": 1.8, "kinetic_energy_and_motion": "N 64%, P 20%, O 16%"}, {"frequency_cm-1": 630, "symmetry": "Ag", "allowed_in": "Raman", "gruneisen_parameter": 0.65, "slope_cm-1_per_GPa": 4.5, "kinetic_energy_and_motion": "N 80%"}, {"frequency_cm-1": 633, "symmetry": "Au", "allowed_in": "infrared", "gruneisen_parameter": 0.29, "slope_cm-1_per_GPa": 2.0, "kinetic_energy_and_motion": "P 71%, O 20%"}, {"frequency_cm-1": 726, "symmetry": "Eu", "allowed_in": "infrared", "gruneisen_parameter": 0.64, "slope_cm-1_per_GPa": 5.0, "kinetic_energy_and_motion": "N 44%, P 40%, O 15%"}, {"frequency_cm-1": 750, "symmetry": "Ag", "allowed_in": "Raman", "gruneisen_parameter": 0.47, "slope_cm-1_per_GPa": 3.8, "kinetic_energy_and_motion": "P 75%, N 17%"}, {"frequency_cm-1": 776, "symmetry": "Eg", "allowed_in": "Raman", "gruneisen_parameter": 0.75, "slope_cm-1_per_GPa": 6.3, "kinetic_energy_and_motion": "N 61%, P 33%; stretches P–N"}, {"frequency_cm-1": 842, "symmetry": "Eu", "allowed_in": "infrared", "gruneisen_parameter": 0.73, "slope_cm-1_per_GPa": 6.6, "kinetic_energy_and_motion": "N 86%; stretches P–N"}, {"frequency_cm-1": 857, "symmetry": "Au", "allowed_in": "infrared", "gruneisen_parameter": 0.59, "slope_cm-1_per_GPa": 5.5, "kinetic_energy_and_motion": "P 55%, N 41%; stretches P–N"}, {"frequency_cm-1": 905, "symmetry": "Eg", "allowed_in": "Raman", "gruneisen_parameter": 0.55, "slope_cm-1_per_GPa": 5.4, "kinetic_energy_and_motion": "N 68%, P 25%; stretches P–N"}, {"frequency_cm-1": 1026, "symmetry": "Au", "allowed_in": "infrared", "gruneisen_parameter": 0.44, "slope_cm-1_per_GPa": 4.8, "kinetic_energy_and_motion": "O 59%, P 39%; stretches P–O"}, {"frequency_cm-1": 1038, "symmetry": "Eg", "allowed_in": "Raman", "gruneisen_parameter": 0.45, "slope_cm-1_per_GPa": 5.1, "kinetic_energy_and_motion": "O 55%, P 40%; stretches P–O"}, {"frequency_cm-1": 1051, "symmetry": "Eu", "allowed_in": "infrared", "gruneisen_parameter": 0.45, "slope_cm-1_per_GPa": 5.1, "kinetic_energy_and_motion": "O 56%, P 43%; stretches P–O"}, {"frequency_cm-1": 1086, "symmetry": "Ag", "allowed_in": "Raman", "gruneisen_parameter": 0.38, "slope_cm-1_per_GPa": 4.5, "kinetic_energy_and_motion": "O 60%, P 40%; stretches P–O"}, {"frequency_cm-1": 1122, "symmetry": "Ag", "allowed_in": "Raman", "gruneisen_parameter": 0.31, "slope_cm-1_per_GPa": 3.7, "kinetic_energy_and_motion": "N 81%, P 19%; stretches P–N"}, {"frequency_cm-1": 1167, "symmetry": "Eu", "allowed_in": "infrared", "gruneisen_parameter": 0.26, "slope_cm-1_per_GPa": 3.3, "kinetic_energy_and_motion": "N 83%, P 17%; stretches P–N"}, {"frequency_cm-1": 1185, "symmetry": "Eg", "allowed_in": "Raman", "gruneisen_parameter": 0.23, "slope_cm-1_per_GPa": 3.0, "kinetic_energy_and_motion": "N 83%, P 17%; stretches P–N"}, {"frequency_cm-1": 1227, "symmetry": "Au", "allowed_in": "infrared", "gruneisen_parameter": 0.18, "slope_cm-1_per_GPa": 2.4, "kinetic_energy_and_motion": "N 84%, P 15%; stretches P–N"}], "bulk_modulus_GPa": 92, "percent_change_of_axes_for_1_percent_of_volume": {"a": 0.24, "c": 0.51}}, "ground_state": {"method": "r²SCAN", "program": "dft", "energy_above_hull_meV_per_atom": 0, "magnetic_order": "none"}, "notes_on_the_results": {"notes": ["A separate calculation of its harmonic spectrum, by frozen waves, found no imaginary mode at its own wavevectors."]}, "run_times": {"this_property": ["r²SCAN relaxation in a fixed cell, 5 runs (23 atoms, 150 k-points): from 9 s (3 steps) to 18 s (6 steps) on 16 vCPUs (AMD EPYC), summing to 64 s.", "r²SCAN DFPT Γ-point phonons with their ground state, 3 runs (23 atoms, 36 k-points): 29 to 36 s each on 16 vCPUs (AMD EPYC), summing to 1.7 min.", "Together these used 44 vCPU-minutes."]}}